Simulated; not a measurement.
{"formula": "Al2SiO4(OH)2", "space_group": "Pnma", "property": "the elastic constants, and the bulk, shear and Young's moduli", "method": {"name": "small strains, starting from the crystal as relaxed in r²SCAN+rVV10", "program": "our DFT code", "run_in": "r²SCAN+rVV10", "as_run": ["Our DFT code strained the relaxed crystal, in r²SCAN+rVV10."], "in_general": "The cell is strained slightly along each independent direction, its atoms are relaxed, and the elastic constants are read from the stresses, in the ground state's own method and magnetic order. The moduli are Hill's means for a dense polycrystal at 0 K. They say how a perfect crystal gives at first, and nothing of when it yields or breaks. Our DFT code, VASP or ABINIT gives the forces and stresses, and our own scripts fit the constants to them. Outside our DFT code they also relax the atoms, and they correct VASP's stress for its cutoff.", "caveats": ["The real crystal has each H in one of two places at random. This is an ordered model of it."]}, "notes": ["Our DFT code strained the relaxed crystal, in r²SCAN+rVV10."], "caution": "Some of these results are doubtful; see the notes after them.", "values": {"bulk_modulus_in_GPa": null, "shear_modulus_in_GPa": null, "Young's_modulus_in_GPa": null}, "structure": {"cell": {"a": 8.943, "b": 8.502, "c": 4.656}, "sites": [["Al", "8d", 0.1298, 0.0806, 0.0955], ["H", "8d", 0.2221, 0.1363, 0.5544], ["Si", "4c", 0.439, 0.25, 0.8992], ["O", "4c", 0.0291, 0.25, 0.2936], ["O", "4c", 0.2539, 0.25, 0.9303], ["O", "8d", 0.0074, 0.5946, 0.2139], ["O", "8d", 0.248, 0.5633, 0.9074]], "relaxed_in": "r²SCAN+rVV10", "starting_structure": "a calculated one from the Open Quantum Materials Database"}, "notes_on_the_results": {"notes": ["Stiffness: a strain of about 1% moves atoms by up to 0.70 Å, too far for the stresses to be taken as linear in it, so there are no reliable elastic constants. The crystal is very soft along that motion, or unstable. Atoms of the site H move furthest, one of them roughly along [110], under the strain ε₁ = −1%, ε₄ = −1.5% (x along a and y in the plane of a and b).", "A linear fit to the stresses all the same gives, in GPa, C₁₁ = 289, C₁₂ = 13.4, C₁₃ = 228, C₂₂ = 297, C₂₃ = 141, C₃₃ = 165, C₄₄ = 110, C₅₅ = 128, C₆₆ = 89.4 (atoms relaxed under strains of about 1%, x along a and y in the plane of a and b). By those the crystal would be mechanically unstable. These numbers may be far off, and don't count as results."]}, "run_times": {"this_calculation": ["Our DFT code, r²SCAN+rVV10 relaxation in a fixed cell for the elastic constants, 6 runs (44 atoms, 60 k-points): from 20 s (7 steps) to 49 s (13 steps) on 16 vCPUs, summing to 3.1 min."]}}